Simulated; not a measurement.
{"formula": "AgI", "space_group": "P6_3mc", "property": "the elastic constants, and the bulk, shear and Young's moduli", "method": {"name": "small strains, starting from the crystal as relaxed in SCAN", "program": "VASP 6.6.1", "run_in": "SCAN", "as_run": ["VASP strained the relaxed crystal, in SCAN."], "in_general": "The cell is strained slightly along each independent direction, its atoms are relaxed, and the elastic constants are read from the stresses, in the ground state's own method and magnetic order. The moduli are Hill's means for a dense polycrystal at 0 K. They say how a perfect crystal gives at first, and nothing of when it yields or breaks. Our DFT code, VASP or ABINIT gives the forces and stresses, and our own scripts fit the constants to them. Outside our DFT code they also relax the atoms, and they correct VASP's stress for its cutoff."}, "notes": ["VASP strained the relaxed crystal, in SCAN."], "structure": {"cell": {"a": 4.618, "c": 7.574}, "sites": [["Ag", "2b", "1/3", "2/3", 0], ["I", "2b", "1/3", "2/3", 0.3733]], "relaxed_in": "SCAN", "starting_structure": "a measured one from the Crystallography Open Database"}, "values": {"bulk_modulus_in_GPa": 29, "shear_modulus_in_GPa": 5, "Young's_modulus_in_GPa": 13}, "notes_on_the_results": {"notes": ["Elastic constants in GPa (atoms relaxed under strains of about 1%, x along a and y in the plane of a and b): C₁₁ = 35.3, C₁₂ = 26.6, C₁₃ = 25.5, C₃₃ = 39.1, C₄₄ = 3.9.", "A polycrystal, by Hill's mean: bulk modulus 29.4 GPa, shear modulus 4.5 GPa, Young's modulus 12.8 GPa, Poisson's ratio 0.43."]}, "run_times": {"this_calculation": ["The learned potential PET-OMat, finite-difference Hessian to precondition DFT's relaxation, 5 runs (4 atoms): 9 to 10 s each on 4 vCPUs (AMD EPYC), summing to 49 s.", "VASP, SCAN relaxation in a fixed cell for the elastic constants, 3 runs (4 atoms, 196 k-points): from 2.9 min (2 steps) to 4.7 min (3 steps) on 4 vCPUs (AMD EPYC), summing to 11 min.", "VASP, SCAN relaxation in a fixed cell for the elastic constants, 2 runs (4 atoms, 196 k-points): 3.3 min (3 steps) and 7.5 min (7 steps) on 16 vCPUs (Intel Xeon).", "Together these used 3.7 vCPU-hours."]}}